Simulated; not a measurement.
{"formula": "TiW6Cr", "space_group": "P4/mmm", "property": "plasma frequency and Fermi velocity", "method": {"name": "r²SCAN", "program": "The DFT code and BoltzTraP2 26.3.1", "known_error": "In our tests on 28 metals, its plasma frequencies missed the measured ones by 13% in the median and were mostly too high, most of all in the magnets Fe and FeSn, at 1.7 and 2.6 times the measured."}, "notes": ["BoltzTraP2 interpolated the bands from 168 irreducible k-points. The sums over the Fermi surface are at 300 K, without spin–orbit coupling. The plasma frequency is Drude's, unscreened. All electrons are taken to have one mean free path λ, which isn't calculated. Correlations that make electrons heavier are left out.", "The remaining notes are on the crystal's structure and ground state.", "r²SCAN puts the magnetic metals Cr, Fe and Co too low in energy beside many of their compounds, so one that has been made can seem unstable, most of all where that element is among its competing phases."], "values": {"plasma_frequency_eV": 5.76, "rms_fermi_velocity_1e5_m_per_s": 7.33, "resistivity_times_mean_free_path_1e-16_ohm_m2": 12.2, "lowest_plasma_frequency_eV": 5.69, "highest_plasma_frequency_eV": 5.91, "resistivity_times_mean_free_path_along_best_axis_1e-16_ohm_m2": 11.5, "resistivity_times_mean_free_path_along_worst_axis_1e-16_ohm_m2": 12.6}, "structure": {"cell": {"a": 4.422, "c": 6.266}, "sites": [["Ti", "1a", 0, 0, 0], ["W", "1b", 0, 0, 0.5], ["W", "1c", 0.5, 0.5, 0], ["W", "4i", 0, 0.5, 0.2549], ["Cr", "1d", 0.5, 0.5, 0.5]], "relaxed_in": "r²SCAN", "starting_structure": "a calculated one from the Open Quantum Materials Database"}, "ground_state": {"method": "r²SCAN", "program": "dft", "energy_above_hull_meV_per_atom": 74, "magnetic_order": "none"}, "notes_on_the_results": {"notes": ["The plasma frequency is 5.69 eV in the ab plane and 5.91 along c, with a root mean square of 5.76. On their own k-mesh, these sums have 0.36 states per eV and atom at the Fermi level.", "The resistivity times λ is 12.6 × 10⁻¹⁶ Ω m² in the ab plane and 11.5 along c, with a harmonic mean of 12.2."]}, "run_times": {"this_property": ["r²SCAN single point with band energies, 2 runs (8 atoms, 392 k-points): 7 s (bands at 72 k-points) and 19 s (bands at 168 k-points) on 4 vCPUs (AMD EPYC).", "r²SCAN single point with band energies (8 atoms, 392 k-points, bands at 320 k-points): 11 s on 16 vCPUs (AMD EPYC).", "BoltzTraP2, band interpolation and Boltzmann transport, 2 runs (8 atoms, 10 bands): 18 s (168 irreducible k-points) and 20 s (72 irreducible k-points) on 4 vCPUs (AMD EPYC).", "Together these used 7.2 vCPU-minutes."]}}